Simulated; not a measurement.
{"material": "amorphous Al₂Si₂O₇ on GaN", "family": "amorphous insulators on GaN and silicon carbide", "design": {"channel": "GaN", "host": "Si", "guest": "Al", "share": 0.5, "nitrogen": 0}, "what": "one cell of amorphous Al₂Si₂O₇", "formula": "Al22O77Si22", "method": "Quenched from the melt with the learned potential PET-MAD, which also gave the vibrations, and relaxed with its cell in r²SCAN (our DFT code). The gap with vibrations is from one snapshot, so its difference from the gap at rest is noisy. A gap is at Γ. It passes over one filled level for every 20 anions, and up to as many empty ones that are spread over fewer than ten atoms. The optical permittivity is from r²SCAN in VASP.", "check_against_measurements": {"summary": "Barriers for holes were compared with 18 photoemission values from three groups, mostly of simple oxides on GaN. A change of insulator within one group's values was 0.63 eV off, against 1.03 eV for predicting no change, but among the metal oxides alone it was hardly better than predicting no change. Barriers for electrons failed the same check (1.6 eV off, no better than no change), and oxynitrides, the interface's own dipole and the other properties are unchecked.", "properties": {"barrier for holes": {"bar": "missed, with an error in a change of 0.63 eV, where 0.5 was allowed and predicting no change gives 1.03", "least_change_taken_as_resolved": "0.65 eV"}}, "failed": {"barrier for electrons": "an error in a change of 1.63 eV, against a bar of 0.50 and 1.60 for predicting no change"}}, "known_limit": "Against 12 measured cases on GaN and SiC, ten of this method's conduction edges were within about 0.8 eV, as often high as low. MgO's was about 3 eV too low, and that of an oxide of Al and Ti 1.5 eV too high. So a change in the barrier for electrons between insulators was no better than predicting none.", "caveats": ["By our own rule, a cell is partly crystallised if its cations' strongest Bragg peak is over half a perfect crystal's. Glassy ones have 0.15 to 0.4 of it, and some lie between.", "The hybrid's gaps of these glasses can miss those of real films by about 2 eV either way. Silica's is 9.9 eV against a measured 8.9 (Afanas'ev and Stesmans, 2000), and MgO's barriers on GaN are 2.3 eV for holes and 0.1 for electrons, against a measured 1.2 and 2.8 (Supardan and colleagues, 2019)."], "quench_ps": 13.8, "partly_crystallised": false, "density_g_cm3": 2.221, "optical_permittivity_zz": 2.167, "gap_ev": {"r2scan": 5.203, "hse06": 6.295, "dielectric_dependent_pbe0": 9.22, "dielectric_dependent_pbe0_with_vibrations": 8.784}, "cations": {"Al": {"anions_around": 4.227, "median_bond_angstrom": 1.783}, "Si": {"anions_around": 4.0, "median_bond_angstrom": 1.62}}, "largest_force_left_ev_angstrom": 0.061, "structure_from_learned_potential": {"lattice_angstrom": [[12.226, 0.0, 0.0], [0.0, 12.226, 0.0], [0.0, 0.0, 12.226]], "sites_fractional": [["O", 0.9758, 0.1618, 0.9932], ["O", 0.7204, 0.4867, 0.1079], ["O", 0.4977, 0.292, 0.1968], ["O", 0.8921, 0.4316, 0.7654], ["Al", 0.4154, 0.5443, 0.1316], ["O", 0.5004, 0.3901, 0.8087], ["Al", 0.695, 0.2099, 0.9405], ["O", 0.8964, 0.1061, 0.566], ["Al", 0.5959, 0.3952, 0.1322], ["O", 0.4941, 0.7461, 0.6032], ["O", 0.4614, 0.3812, 0.4248], ["O", 0.8836, 0.5809, 0.0091], ["Si", 0.5561, 0.6385, 0.5549], ["O", 0.2015, 0.6713, 0.8008], ["Al", 0.4638, 0.8835, 0.8724], ["O", 0.3773, 0.9908, 0.8917], ["Al", 0.3433, 0.118, 0.9285], ["Al", 0.0324, 0.4227, 0.7526], ["Al", 0.1215, 0.9723, 0.3816], ["Al", 0.2226, 0.0113, 0.1867], ["Si", 0.1933, 0.2327, 0.6283], ["O", 0.6224, 0.2628, 0.0541], ["Si", 0.9834, 0.1628, 0.4871], ["Si", 0.966, 0.3612, 0.3475], ["O", 0.1396, 0.9964, 0.0434], ["Al", 0.3928, 0.3393, 0.2903], ["Si", 0.0583, 0.9043, 0.9888], ["O", 0.1285, 0.3371, 0.0702], ["Al", 0.5202, 0.494, 0.359], ["O", 0.1446, 0.3036, 0.7412], ["O", 0.6992, 0.0663, 0.6839], ["Si", 0.3692, 0.0578, 0.6328], ["O", 0.6829, 0.6881, 0.0439], ["O", 0.0478, 0.8039, 0.0749], ["O", 0.4784, 0.0987, 0.7026], ["O", 0.2506, 0.0235, 0.343], ["Si", 0.7918, 0.6431, 0.4771], ["Al", 0.4196, 0.4583, 0.9121], ["O", 0.0852, 0.2122, 0.5597], ["O", 0.4193, 0.4851, 0.2581], ["O", 0.5551, 0.862, 0.149], ["O", 0.3799, 0.7874, 0.7819], ["Si", 0.9995, 0.5798, 0.9462], ["Si", 0.0919, 0.7491, 0.8002], ["O", 0.9871, 0.7538, 0.2791], ["O", 0.5174, 0.5347, 0.6335], ["O", 0.2799, 0.4056, 0.9153], ["O", 0.0292, 0.4536, 0.4204], ["O", 0.4119, 0.1928, 0.0264], ["O", 0.8555, 0.7587, 0.4722], ["O", 0.4077, 0.109, 0.5176], ["Al", 0.2153, 0.6698, 0.0791], ["Si", 0.561, 0.7504, 0.0721], ["O", 0.761, 0.6008, 0.3556], ["O", 0.1114, 0.9248, 0.2419], ["O", 0.251, 0.1124, 0.6638], ["O", 0.0309, 0.0742, 0.4047], ["O", 0.064, 0.4904, 0.6334], ["O", 0.2857, 0.7411, 0.9793], ["O", 0.0615, 0.4683, 0.8908], ["Si", 0.5955, 0.0538, 0.7605], ["Si", 0.5134, 0.1954, 0.1065], ["O", 0.1938, 0.7286, 0.2046], ["O", 0.264, 0.3457, 0.2342], ["Si", 0.7486, 0.5764, 0.0096], ["O", 0.7697, 0.0945, 0.9642], ["Al", 0.1406, 0.7579, 0.5628], ["O", 0.723, 0.5264, 0.8882], ["O", 0.5107, 0.3065, 0.6303], ["O", 0.4761, 0.9866, 0.3194], ["O", 0.3597, 0.2219, 0.8188], ["O", 0.3548, 0.9762, 0.1447], ["O", 0.4911, 0.4549, 0.0405], ["O", 0.522, 0.6117, 0.4327], ["O", 0.0631, 0.6542, 0.4909], ["O", 0.6871, 0.6534, 0.5595], ["Al", 0.411, 0.2706, 0.501], ["Si", 0.0071, 0.5332, 0.5235], ["Al", 0.381, 0.0735, 0.3768], ["Si", 0.0825, 0.7982, 0.2039], ["O", 0.1704, 0.1548, 0.1639], ["O", 0.0549, 0.3019, 0.2704], ["O", 0.4868, 0.6631, 0.1352], ["Al", 0.9838, 0.7608, 0.4183], ["Si", 0.4819, 0.9669, 0.1888], ["O", 0.5128, 0.785, 0.9563], ["Al", 0.8372, 0.0808, 0.6851], ["O", 0.7601, 0.3149, 0.8797], ["O", 0.3705, 0.928, 0.6274], ["Al", 0.7595, 0.496, 0.2612], ["O", 0.6269, 0.4412, 0.2741], ["O", 0.9231, 0.2653, 0.4291], ["O", 0.29, 0.3003, 0.574], ["Al", 0.1085, 0.1425, 0.03], ["Si", 0.5566, 0.4231, 0.6868], ["O", 0.278, 0.7425, 0.5848], ["Al", 0.2373, 0.2857, 0.8523], ["O", 0.9381, 0.9539, 0.9693], ["O", 0.8767, 0.5546, 0.5335], ["Si", 0.3182, 0.6914, 0.8625], ["O", 0.098, 0.5887, 0.0368], ["O", 0.2056, 0.1707, 0.931], ["O", 0.3785, 0.2144, 0.3621], ["O", 0.5779, 0.935, 0.8041], ["Si", 0.8957, 0.0756, 0.9334], ["O", 0.9957, 0.674, 0.8545], ["O", 0.5914, 0.1667, 0.8412], ["O", 0.2825, 0.5407, 0.0802], ["Al", 0.1773, 0.4583, 0.0097], ["O", 0.0664, 0.7852, 0.6788], ["Si", 0.7697, 0.4246, 0.8105], ["Al", 0.4867, 0.2426, 0.764], ["O", 0.3958, 0.5875, 0.8629], ["O", 0.9094, 0.0835, 0.8015], ["O", 0.0933, 0.8543, 0.461], ["Si", 0.158, 0.2895, 0.1918], ["O", 0.6863, 0.4198, 0.7046], ["O", 0.8696, 0.4114, 0.276], ["O", 0.5491, 0.0748, 0.141], ["O", 0.1074, 0.8572, 0.8759], ["Si", 0.3801, 0.7965, 0.6434]]}, "structure_after_r2scan": {"lattice_angstrom": [[12.096, 0.375, 0.068], [0.375, 12.188, -0.174], [0.068, -0.174, 12.407]], "sites_fractional": [["O", 0.9753, 0.1578, 0.991], ["O", 0.7233, 0.4798, 0.1063], ["O", 0.501, 0.291, 0.1968], ["O", 0.8918, 0.4176, 0.7557], ["Al", 0.4138, 0.5488, 0.1384], ["O", 0.4995, 0.3871, 0.807], ["Al", 0.6936, 0.2041, 0.9333], ["O", 0.8954, 0.137, 0.5863], ["Al", 0.5978, 0.3913, 0.1317], ["O", 0.4901, 0.7429, 0.6087], ["O", 0.4627, 0.3788, 0.423], ["O", 0.882, 0.5773, 0.0034], ["Si", 0.554, 0.6337, 0.5559], ["O", 0.202, 0.6692, 0.797], ["Al", 0.463, 0.8812, 0.8713], ["O", 0.3759, 0.9941, 0.8911], ["Al", 0.3467, 0.1253, 0.9266], ["Al", 0.0322, 0.4262, 0.7448], ["Al", 0.1195, 0.9758, 0.3846], ["Al", 0.2231, 0.0147, 0.1885], ["Si", 0.1958, 0.2396, 0.6265], ["O", 0.6237, 0.2586, 0.0503], ["Si", 0.98, 0.1765, 0.4977], ["Si", 0.9686, 0.364, 0.3516], ["O", 0.1466, 0.9939, 0.0426], ["Al", 0.3926, 0.3385, 0.2916], ["Si", 0.0679, 0.9016, 0.991], ["O", 0.1238, 0.3486, 0.0786], ["Al", 0.5166, 0.4906, 0.3595], ["O", 0.1466, 0.3107, 0.7395], ["O", 0.7083, 0.0525, 0.6906], ["Si", 0.3734, 0.0582, 0.6299], ["O", 0.6786, 0.6792, 0.0398], ["O", 0.0692, 0.8014, 0.0762], ["O", 0.4837, 0.0951, 0.6971], ["O", 0.2475, 0.0279, 0.345], ["Si", 0.7874, 0.6475, 0.4687], ["Al", 0.4207, 0.4586, 0.9165], ["O", 0.0873, 0.2242, 0.5587], ["O", 0.415, 0.486, 0.2606], ["O", 0.5609, 0.8585, 0.1469], ["O", 0.3743, 0.7878, 0.7849], ["Si", 0.9992, 0.5803, 0.9411], ["Si", 0.0876, 0.7486, 0.7988], ["O", 0.986, 0.7682, 0.2773], ["O", 0.5201, 0.5314, 0.633], ["O", 0.2813, 0.4077, 0.9223], ["O", 0.0384, 0.4535, 0.4187], ["O", 0.4146, 0.1952, 0.0258], ["O", 0.8481, 0.7618, 0.4643], ["O", 0.4092, 0.1048, 0.5155], ["Al", 0.2055, 0.6776, 0.0767], ["Si", 0.5566, 0.7468, 0.0704], ["O", 0.7535, 0.6066, 0.3493], ["O", 0.112, 0.9322, 0.2434], ["O", 0.2532, 0.1185, 0.6624], ["O", 0.0226, 0.0767, 0.4194], ["O", 0.0611, 0.4981, 0.631], ["O", 0.2775, 0.7422, 0.9781], ["O", 0.0576, 0.4699, 0.8801], ["Si", 0.5987, 0.0443, 0.7602], ["Si", 0.5166, 0.1938, 0.1046], ["O", 0.1981, 0.7259, 0.2103], ["O", 0.2644, 0.3442, 0.2329], ["Si", 0.7482, 0.5649, 0.0073], ["O", 0.7698, 0.0877, 0.9623], ["Al", 0.133, 0.7613, 0.5631], ["O", 0.7224, 0.5088, 0.89], ["O", 0.51, 0.3029, 0.6285], ["O", 0.4812, 0.9868, 0.3172], ["O", 0.3596, 0.2244, 0.8184], ["O", 0.3581, 0.9785, 0.1473], ["O", 0.4919, 0.4549, 0.0435], ["O", 0.5157, 0.6069, 0.4369], ["O", 0.061, 0.658, 0.4878], ["O", 0.684, 0.6537, 0.5546], ["Al", 0.4139, 0.2709, 0.499], ["Si", 0.0093, 0.5377, 0.5195], ["Al", 0.3796, 0.0737, 0.3767], ["Si", 0.0876, 0.8045, 0.2088], ["O", 0.1732, 0.1569, 0.1567], ["O", 0.0576, 0.2934, 0.2764], ["O", 0.483, 0.6655, 0.1355], ["Al", 0.9798, 0.766, 0.415], ["Si", 0.4865, 0.9675, 0.1883], ["O", 0.5058, 0.7834, 0.958], ["Al", 0.8429, 0.0835, 0.6955], ["O", 0.7645, 0.2958, 0.8653], ["O", 0.3703, 0.9288, 0.6318], ["Al", 0.7569, 0.4972, 0.2578], ["O", 0.6273, 0.4404, 0.2706], ["O", 0.9202, 0.2781, 0.4353], ["O", 0.2909, 0.3038, 0.5724], ["Al", 0.1103, 0.1392, 0.0261], ["Si", 0.5555, 0.418, 0.6864], ["O", 0.2715, 0.7495, 0.5894], ["Al", 0.2331, 0.2933, 0.8537], ["O", 0.9419, 0.9494, 0.9845], ["O", 0.8764, 0.5584, 0.5226], ["Si", 0.3152, 0.6921, 0.8623], ["O", 0.0961, 0.5888, 0.0324], ["O", 0.2045, 0.1799, 0.9313], ["O", 0.38, 0.2146, 0.3632], ["O", 0.5775, 0.9278, 0.803], ["Si", 0.8991, 0.0676, 0.936], ["O", 0.9933, 0.681, 0.8591], ["O", 0.5891, 0.1608, 0.8395], ["O", 0.2825, 0.5472, 0.0852], ["Al", 0.1845, 0.461, 0.0246], ["O", 0.056, 0.7826, 0.68], ["Si", 0.771, 0.4093, 0.805], ["Al", 0.486, 0.2404, 0.7596], ["O", 0.3981, 0.5862, 0.864], ["O", 0.9189, 0.0629, 0.8061], ["O", 0.0887, 0.8569, 0.4599], ["Si", 0.1577, 0.2914, 0.192], ["O", 0.6863, 0.4085, 0.7027], ["O", 0.8738, 0.4164, 0.2781], ["O", 0.5518, 0.0721, 0.1399], ["O", 0.1078, 0.8576, 0.8729], ["Si", 0.3735, 0.7977, 0.649]]}, "run_times": ["r²SCAN and HSE06 on the channel's crystal in our DFT code (4 atoms): 11 s on 16 vCPUs (Intel Xeon).", "melt, quench and vibrations of the glass with PET-MAD, 6 runs (121 atoms): 1,973 to 2,787 s each on 4 vCPUs (AMD EPYC).", "r²SCAN relaxation of the glass in our DFT code, 6 runs (121 atoms): 88 to 274 s each on 16 vCPUs (AMD EPYC).", "levels of the glass in our DFT code, once with HSE06 and twice with dielectric-dependent PBE0, 6 runs (121 atoms): 221 to 248 s each on 16 vCPUs (AMD EPYC).", "melt and quench of the insulator on the channel with PET-MAD, 10 runs (298 atoms): 696 to 2,101 s each on 16 vCPUs (AMD EPYC, Intel Xeon).", "r²SCAN relaxation of the stack in our DFT code, 10 runs (388 atoms): 343 to 604 s each on 16 vCPUs (AMD EPYC, Intel Xeon)."]}